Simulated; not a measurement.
{"formula": "BaSe2S", "space_group": "Cc", "property": "refractive index and optical absorption", "method": {"name": "r²SCAN+rVV10 by independent particles, moved to HSE06's gap, without excitons, local fields, phonons or spin–orbit coupling", "program": "dft", "known_error": "In our tests on 54 crystals with direct gaps over 1.2 eV, it missed the refractive index measured below the gap by 3% on average, while Abbe numbers were about a quarter too high, and absorption near the edge was often only half the measured."}, "notes": ["Local fields, which are strong in a molecule or a molecular ion, would lower the index most along its bonds, and can halve the birefringence.", "The onsets share the error of HSE06's gap. In our tests on 150 semiconductors to which it gave 1 to 4 eV, HSE06 missed the measured gap by 0.3 eV on average, and was up to about 1 eV too narrow in ionic ones.", "Coordinates of k are in the reciprocal axes of the conventional cell.", "The remaining notes are on the crystal's structure and ground state.", "The gap in r²SCAN+rVV10 is typically 20 to 30% too narrow, by our tests."], "structure": {"cell": {"a": 11.148, "b": 5.793, "c": 8.351, "beta": 104.11}, "sites": [["Ba", "4a", 0, 0.1491, 0], ["Se", "4a", 0.1007, 0.3601, 0.6803], ["Se", "4a", 0.4052, 0.1466, 0.8197], ["S", "4a", 0.2477, 0.1629, 0.5893]], "relaxed_in": "r²SCAN+rVV10", "starting_structure": "a calculated one from the Alexandria database"}, "values": {"refractive_index_at_long_wavelengths": 2.44, "electronic_permittivity": 5.95, "refractive_index_at_589_nm": 2.67, "refractive_index_at_589_nm_by_polarisation": {"along b": 2.39, "at 8° from c": 2.59, "nearly perpendicular to the bc plane": 3.0}, "birefringence_at_long_wavelengths": 0.45, "birefringence_at_589_nm": 0.612, "abbe_number": 7.1, "onset_of_direct_absorption_at_1_per_μm_eV": 2.96, "onset_above_band_gap_eV": 0.4, "onset_of_direct_absorption_at_10_per_μm_eV": 3.24, "direct_absorption_at_589_nm_per_μm": 0, "efficiency_of_an_ideal_solar_cell_0.5_μm_thick_by_direct_absorption_percent": 4.3}, "ground_state": {"method": "r²SCAN+rVV10", "program": "dft", "energy_above_hull_meV_per_atom": 178, "magnetic_order": "none"}, "notes_on_the_results": {"notes": ["Every transition is moved up by 0.67 eV, which makes the least direct gap 2.92 eV, as in HSE06. The band gap in HSE06 is 2.56 eV, and without phonons nothing is absorbed between the two.", "The transition across r²SCAN+rVV10's least direct gap, at the zone-boundary point k = (1, 0, 0), is weak: its Kane energy 2|p|²/m is 0.01 eV, as a mean over polarisations. The first transition at that point whose mean Kane energy is 1 eV or more lies 0.63 eV higher.", "The polarisations' onsets lie close together: their spread, from where one reaches 1 per μm to where all do, is 0.04 eV.", "Up to 10 eV, the mean ε₂, smoothed by 0.1 eV, has peaks of 13 at 3.9 eV and 5.7 at 7.7 eV.", "Sunlight (AM1.5G) offers 5.5 mA/cm² above the band gap of 2.56 eV, of which a film 500 nm thick on a mirror, with no reflection at its front, absorbs 2.1 by direct transitions. With only the radiative loss of a perfect absorber with that gap, a film's efficiency would be 4.3%. With so indirect a gap a real film also absorbs with a phonon's help, as silicon does, and could be far more efficient.", "The remaining notes are on the crystal's structure and ground state.", "Another structure of this formula, one from OQMD in space group P-42_1m, lies 126 meV per atom below the crystal."]}, "run_times": {"this_property": ["HSE06 single point with band energies (8 atoms, 45 k-points, bands at 5 k-points): 17 s on 16 vCPUs (Intel Xeon).", "r²SCAN+rVV10 single point with independent-particle optics (8 atoms, 72 k-points, 36-point k-mesh for the optics, 104 bands, k·p interpolation between the k-points): 55 s on 4 vCPUs (Intel Xeon).", "r²SCAN+rVV10 single point with independent-particle optics (8 atoms, 72 k-points, 1 k-point for the optics, 27 empty bands): 51 s on 4 vCPUs (Intel Xeon).", "Together these used 12 vCPU-minutes."]}}